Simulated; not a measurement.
{"formula": "BaLa2O2", "space_group": "I4/mmm", "property": "Bader charges", "method": {"name": "r²SCAN+rVV10, with Bader's analysis of the density", "program": "our DFT code", "known_error": "In our tests on over 100 crystals, our DFT code's and VASP's mean charges of an element differed by 0.01 e in the median, and by about 0.3 e at most, in perchlorates, where our DFT code's match a calculation with all the electrons."}, "notes": ["A Bader charge is not an oxidation state: in a salt it's usually smaller, and in an alloy it also counts how the atoms share the space.", "Our own script averages the atoms' charges, and gives any maximum of the density on a bond between two like atoms of a non-metal or metalloid to those atoms.", "The remaining notes are on the crystal's structure and ground state.", "Without a U, r²SCAN+rVV10 can turn an insulating oxide or halide with moments into a metal.", "r²SCAN+rVV10 can give a metal moments that are too large, or that the real one lacks, and can choose the wrong order."], "caution": "Some of these results are doubtful; see the notes after them.", "structure": {"cell": {"a": 4.203, "c": 18.884}, "sites": [["Ba", "2a", 0, 0, 0], ["La", "4e", 0, 0, 0.3098], ["O", "4d", 0, 0.5, 0.25]], "relaxed_in": "r²SCAN+rVV10", "starting_structure": "a calculated one from the Alexandria database"}, "values": {"mean_charges_e": null}, "ground_state": {"method": "r²SCAN+rVV10", "program": "our DFT code", "energy_above_hull_meV_per_atom": 66, "magnetic_order": "antiferromagnetic"}, "notes_on_the_results": {"notes": ["A run for this analysis departs from the ground state's: the energy differs by over 25 meV per atom and a moment differs by 0.25 μB. So one of the two isn't converged, or they are in different states. For that reason its figures, which follow, don't count as the crystal's values.", "Bader charges, in e, as each element's mean: Ba +0.28, La +1.27 and O −1.41.", "The atoms' regions have mean volumes, in Å³, of: Ba 56.7, La 39.3 and O 15.8."]}, "run_times": {"this_property": ["Our DFT code, r²SCAN+rVV10 single point with Bader charges, 2 runs (10 atoms, 288 k-points, spin-polarised): 51 to 54 s each on 16 vCPUs (AMD EPYC)."]}}